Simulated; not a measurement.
{"formula": "NaFeCmWO6", "space_group": "P2_1", "property": "electric field gradients and quadrupole couplings", "method": {"name": "r²SCAN+U (U = 2.5 eV on Fe and 3 eV on W)", "program": "dft", "known_error": "In our tests on 74 crystals, none a known magnet or with a U, 83 quadrupole couplings lay typically 10% from the measured ones, but small ones can be far off, and in four salts with nearly degenerate d orbitals Fe's Mössbauer splittings were mostly 1.6 to 3 times too large."}, "notes": ["The gradients are for atoms at rest. Vzz is the tensor's principal value of largest size. A coupling is the size of eQVzz/h, for the isotope's tabulated quadrupole moment Q (Stone, IAEA, INDC(NDS)-0833, 2021). A site's number counts its element's sites in the structure's order.", "Spin–orbit coupling is left out, which can move the gradients at and beside Cm and W. In our tests it moved some heavy elements' by next to nothing, and Bi's in Bi₂Se₃ by over half.", "We haven't compared a gradient at W with measurement, so the known error doesn't cover it.", "The gradients are those of the magnetic state, whose order, uneven filling of the orbitals or slight distortion can give a site a gradient or an asymmetry that the structure's symmetry forbids. Where it makes a site's atoms differ, the largest is given. An NQR line leaves out the hyperfine field of that order, which would split it.", "The remaining notes are on the crystal's structure and ground state.", "Nearly all the compounds of Cm from which the hull is built are copies of like elements' compounds, so a missing competing phase is likelier than usual.", "In our tests on oxides, the gap in r²SCAN with a U missed measured ones by 0.5 eV on average, and was about as often too wide as too narrow.", "r²SCAN+U can choose the wrong magnetic order, or give one to a crystal that really has none."], "caution": "Some of these results are doubtful; see the notes after them.", "structure": {"cell": {"a": 5.455, "b": 5.533, "c": 7.96, "beta": 90.38}, "sites": [["Na", "2a", 0.2508, 0, 0.4991], ["Fe", "2a", 0.2508, 0.5377, 0.2559], ["Cm", "2a", 0.262, 0.0804, 0.0004], ["W", "2a", 0.2393, 0.5298, 0.7336], ["O", "2a", 0.0465, 0.2147, 0.2797], ["O", "2a", 0.0765, 0.2341, 0.7124], ["O", "2a", 0.1561, 0.5, 0.9889], ["O", "2a", 0.3293, 0.5633, 0.5157], ["O", "2a", 0.4441, 0.7974, 0.8102], ["O", "2a", 0.4702, 0.8245, 0.1954]], "relaxed_in": "r²SCAN+U (U = 2.5 eV on Fe and 3 eV on W)", "starting_structure": "a guess, made by putting other elements into another crystal's structure, with its cell estimated from like compounds, by learned potentials and a fit to DFT's volumes"}, "values": {"sites": {"Na": {"Vzz_1e21_V_per_m2": -0.73, "asymmetry": 0.53, "Vzz_axis": "at 48° to its shortest bond (to O)", "isotope": "23Na", "quadrupole_coupling_size_MHz": 1.83, "highest_NQR_line_MHz": 0.959}, "Fe": {"Vzz_1e21_V_per_m2": 17.5, "asymmetry": 0.03}, "Cm": {"Vzz_1e21_V_per_m2": null}, "W": {"Vzz_1e21_V_per_m2": -11.9, "asymmetry": 0.29}, "O1": {"Vzz_1e21_V_per_m2": 2.31, "asymmetry": 0.19, "isotope": "17O", "quadrupole_coupling_size_MHz": 1.43, "highest_NQR_line_MHz": 0.426}, "O2": {"Vzz_1e21_V_per_m2": 2.6, "asymmetry": 0.42, "isotope": "17O", "quadrupole_coupling_size_MHz": 1.61, "highest_NQR_line_MHz": 0.468}, "O3": {"Vzz_1e21_V_per_m2": 3.09, "asymmetry": 0.33, "isotope": "17O", "quadrupole_coupling_size_MHz": 1.91, "highest_NQR_line_MHz": 0.562}, "O4": {"Vzz_1e21_V_per_m2": 1.64, "asymmetry": 0.82, "isotope": "17O", "quadrupole_coupling_size_MHz": 1.01, "highest_NQR_line_MHz": 0.276}, "O5": {"Vzz_1e21_V_per_m2": 2.88, "asymmetry": 0.67, "isotope": "17O", "quadrupole_coupling_size_MHz": 1.79, "highest_NQR_line_MHz": 0.499}, "O6": {"Vzz_1e21_V_per_m2": 4.04, "asymmetry": 0.37, "isotope": "17O", "quadrupole_coupling_size_MHz": 2.5, "highest_NQR_line_MHz": 0.732}}}, "ground_state": {"method": "r²SCAN+U", "program": "dft", "energy_above_hull_meV_per_atom": 0, "magnetic_order": "antiferromagnetic"}, "notes_on_the_results": {"notes": ["In 10²¹ V/m², Vzz comes out as −25.3 (asymmetry 0.06) at Cm. That isn't given as a value, since the f shell may be partly filled, and this calculation can't be relied on for which of its orbitals are filled.", "Where the asymmetry is near 1, Vzz's sign and axis say little.", "The remaining notes are on the crystal's structure and ground state.", "The lowest calculated mixture of competing phases rests on the fitted energy of Fe, with which that metal's compounds are usually off by 0.1 eV for each of its atoms, and seldom by over 0.3. Alloys and other metal-rich compounds of Fe are left out in r²SCAN+U, and one of them might lower the mixture.", "The electrons with a U may settle in several states, and this is the lowest that a search found in this cell."]}, "run_times": {"this_property": ["r²SCAN+U single point with electric field gradients (40 atoms, 80 k-points, spin-polarised): 91 s on 16 vCPUs (AMD EPYC)."]}}